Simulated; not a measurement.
{"material": "amorphous Ca₄₀Al₃₇Si₂₃ oxide", "nominal_atomic_percent": {"Al": 15.32, "Ca": 16.56, "O": 58.59, "Si": 9.52}, "how_its_cells_were_made": "The learned potential PET-MAD-S 1.6 cooled 6 melts of about 102 atoms (starting temperature 3600 to 3900 K) at 80 to 86 K/ps, with its pressure corrected to DFT's, to 45% of their starting temperature, and then to 300 K in a few ps. VASP, in r²SCAN+rVV10 without spin, then relaxed each glass's atoms and volume at 0 K. Springs kept the hot anions from pairing. So fast a quench leaves more disorder than a real glass has, and the composition may really crystallise or unmix.", "cell": "Number 6 of 6. One cell's values scatter about the glass's.", "atoms_in_the_cell": {"Al": 16, "Ca": 17, "O": 61, "Si": 10}, "structure": {"method": "A learned potential's quench, last relaxed in r²SCAN+rVV10 by our DFT code.", "cubic_cell_side_angstrom": 11.26, "positions_angstrom": {"Al": [[2.37, 0.68, 7.51], [0.46, 10.43, 6.67], [10.25, 10.7, 10.85], [4.64, 10.19, 0.38], [4.57, 6.86, 8.84], [9.17, 6.58, 10.69], [6.6, 5.91, 4.28], [7.39, 1.83, 7.65], [10.4, 0.95, 2.12], [4.34, 6.88, 6.06], [3.06, 7.9, 10.53], [8.41, 3.11, 2.49], [2.49, 8.54, 7.43], [3.86, 1.34, 2.33], [5.33, 1.37, 9.84], [8.86, 4.74, 8.36]], "Ca": [[2.01, 0.31, 11.07], [1.87, 8.1, 1.87], [6.84, 0.33, 2.56], [1.64, 5.28, 7.67], [7.36, 8.53, 3.83], [1.1, 1.19, 4.46], [8.54, 10.41, 8.55], [4.2, 10.29, 4.6], [10.16, 6.64, 3.07], [10.2, 7.69, 6.86], [4.27, 2.47, 5.73], [10.53, 1.91, 8.01], [4.99, 10.13, 8.08], [2.57, 4.33, 0.79], [5.71, 6.19, 0.86], [8.5, 10.77, 5.48], [8.5, 2.62, 10.72]], "O": [[8.12, 3.16, 8.51], [5.63, 6.86, 3.12], [4.35, 11.23, 10.23], [10.45, 7.17, 0.53], [10.25, 11.19, 3.56], [3.29, 1.19, 4.0], [7.84, 2.25, 3.92], [4.81, 4.19, 0.61], [2.05, 1.45, 9.08], [1.2, 7.44, 7.24], [6.22, 4.26, 4.56], [3.92, 8.58, 6.35], [2.64, 3.08, 7.22], [1.91, 10.18, 7.66], [11.19, 0.11, 0.88], [6.06, 9.31, 11.16], [7.75, 8.78, 6.91], [3.93, 0.45, 6.78], [10.23, 9.92, 7.25], [4.65, 11.03, 1.91], [0.76, 10.05, 4.97], [4.43, 2.66, 9.15], [9.56, 8.9, 4.65], [8.89, 1.67, 1.58], [6.29, 1.98, 11.19], [1.48, 7.22, 10.65], [3.15, 9.25, 0.35], [3.9, 5.99, 7.5], [8.74, 0.95, 7.07], [0.8, 0.92, 6.65], [6.1, 7.53, 8.42], [6.18, 6.83, 5.86], [10.18, 7.34, 9.36], [8.71, 9.78, 10.77], [3.73, 6.09, 4.66], [0.04, 8.71, 2.76], [2.14, 4.11, 9.64], [8.22, 6.18, 7.54], [3.51, 8.39, 8.89], [0.19, 2.24, 2.69], [0.96, 4.85, 2.6], [7.73, 7.36, 0.12], [10.44, 4.34, 7.42], [9.7, 4.22, 2.78], [9.82, 0.79, 9.81], [10.5, 5.99, 5.32], [2.8, 1.92, 1.1], [7.73, 9.5, 1.91], [7.27, 3.86, 1.4], [6.5, 0.69, 8.67], [8.63, 3.98, 5.7], [3.48, 8.45, 3.43], [3.38, 6.34, 1.9], [0.18, 9.46, 10.41], [6.48, 10.52, 4.47], [8.11, 6.44, 3.74], [6.51, 2.4, 6.25], [11.17, 3.5, 4.87], [5.39, 2.26, 2.4], [4.26, 6.62, 10.5], [9.0, 4.96, 10.11]], "Si": [[7.12, 7.33, 7.19], [2.86, 2.92, 8.85], [7.58, 8.99, 0.4], [5.84, 3.09, 1.08], [11.25, 7.86, 10.5], [11.22, 3.77, 3.18], [7.32, 3.21, 5.11], [3.97, 6.93, 3.28], [10.18, 4.51, 5.77], [10.79, 9.65, 3.93]]}}, "density": {"method": "The volume that VASP's r²SCAN+rVV10 gave after the learned potential's quench.", "known_error": "It was 4% from the measured density (root mean square) in 45 oxide glasses and dense films.", "g_per_cm3": 2.76}, "thermal_conductivity": {"method": "Calculated by the harmonic theory of Allen and Feldman, in r²SCAN+rVV10 without spin, by our plane-wave PAW DFT code. That relaxed the cell's atoms again at its volume, to 0.003 eV/Å, and found its force constants by perturbation theory, at 500 eV and Γ. They were interpolated to 4×4×4 wavevectors, with the long-ranged forces of the Born charges. A mode's diffusivity sums its couplings to the others by the heat flux, and we gave that sum's delta function a Gaussian's standard deviation of 1.2 meV, which is four spacings of the lower half of the modes. The modes have Bose–Einstein statistics, and the structure is frozen at every temperature. Anharmonicity, the long free paths of sound waves, any electrons' heat and a film's interfaces are left out.", "known_error": "It usually reads low, and it failed its check on films. For about 55 bulk oxide glasses at room temperature, it gave a median 0.8 of the measured value, and 0.65 to 1.1 for eight in ten. About a quarter of those were measured as diffusivities, which we multiplied by our own heat capacities. For 19 oxide and nitride films the median was 0.8 too, but that range was 0.5 to 1.6, and it predicted the changes between one laboratory's films no better than assuming none. In–Zn and In–Ga–Zn oxides read 0.45 to 0.75, and no oxide of Hf or Zr could be checked. Other temperatures are nearly unchecked, and the cold values can be much lower still, as Si₃N₄'s was at 100 K.", "cautions": ["Some of these results are doubtful; see the notes after them."], "at_300_k_w_per_m_k": 0.851, "along_x_y_and_z_at_300_k_w_per_m_k": [0.847, 0.844, 0.862], "by_temperature_w_per_m_k": {"100 K": 0.467, "150 K": 0.628, "200 K": 0.732, "250 K": 0.801, "300 K": 0.851, "400 K": 0.914, "500 K": 0.951, "600 K": 0.974}, "notes_on_the_results": {"cautions": ["In this cell, some interpolated modes away from Γ are imaginary, and are left out."]}}, "dielectric_response": {"method": "Perturbation theory in r²SCAN+rVV10 by our DFT code, on a shifted 2×2×2 mesh, with the ions' part from the harmonic modes at Γ. One soft mode can dominate that part in a cell.", "known_error": "These weren't themselves checked against measurements. In 356 oxide cells both constants were a median 2% above those of a method in VASP, whose static constant erred by about 25% against measured oxides. That one was 1.6 to 1.8 times too high for five of nine films with much La or Zr, and only 0.4 to 0.6 of the four highest measured constants, those of Nb₂O₅, SrTa₂O₆, LaLuO₃ and a bismuth borate.", "electronic_dielectric_constant": 2.67, "static_dielectric_constant": 9.87, "mean_born_charges_e": {"Al": 2.51, "Ca": 2.33, "O": -1.79, "Si": 2.94}}, "run_times": ["r²SCAN+rVV10 relaxation, perturbation theory with a field and Allen–Feldman sums in our DFT code (104 atoms): 491 s on 16 vCPUs (AMD EPYC)."]}